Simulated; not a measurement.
{"formula": "Fr3K2H5", "space_group": "C2/m", "property": "refractive index and optical absorption", "method": {"name": "r²SCAN+rVV10 by independent particles, moved to HSE06's gap, without excitons, local fields, phonons or spin–orbit coupling", "program": "dft", "known_error": "In our tests on 54 crystals with direct gaps over 1.2 eV, it missed the refractive index measured below the gap by 3% on average, while Abbe numbers were about a quarter too high, and absorption near the edge was often only half the measured."}, "notes": ["The onsets share the error of HSE06's gap. In our tests on 150 semiconductors to which it gave 1 to 4 eV, HSE06 missed the measured gap by 0.3 eV on average, and was up to about 1 eV too narrow in ionic ones.", "Coordinates of k are in the reciprocal axes of the conventional cell.", "The remaining notes are on the crystal's structure and ground state.", "Nearly all the compounds of Fr from which the hull is built are copies of like elements' compounds, so a missing competing phase is likelier than usual.", "The gap in r²SCAN+rVV10 is typically 20 to 30% too narrow, by our tests."], "values": {"refractive_index_at_long_wavelengths": 1.75, "electronic_permittivity": 3.08, "refractive_index_at_589_nm": 1.83, "refractive_index_at_589_nm_by_polarisation": {"at 59° from a": 1.82, "along b": 1.83, "at 29° from c": 1.83}, "birefringence_at_long_wavelengths": 0.01, "birefringence_at_589_nm": 0.015, "abbe_number": 12, "onset_of_direct_absorption_at_1_per_μm_eV": 3.15, "onset_above_band_gap_eV": 0.08, "onset_of_direct_absorption_at_10_per_μm_eV": 3.65, "direct_absorption_at_589_nm_per_μm": 0, "efficiency_of_an_ideal_solar_cell_0.5_μm_thick_by_direct_absorption_percent": 3.3}, "structure": {"cell": {"a": 14.224, "b": 4.32, "c": 10.677, "beta": 119.88}, "sites": [["Fr", "2a", 0, 0, 0], ["Fr", "4i", 0.2053, 0, 0.7951], ["K", "4i", 0.3971, 0, 0.5928], ["H", "2c", 0, 0, 0.5], ["H", "4i", 0.1957, 0, 0.3295], ["H", "4i", 0.4137, 0, 0.1274]], "relaxed_in": "r²SCAN+rVV10", "starting_structure": "a guess, made by putting other elements into another crystal's structure, with its cell estimated from like compounds, by learned potentials and a fit to DFT's volumes"}, "ground_state": {"method": "r²SCAN+rVV10", "program": "dft", "energy_above_hull_meV_per_atom": 24, "magnetic_order": "none"}, "notes_on_the_results": {"notes": ["Every transition is moved up by 0.57 eV, which makes the least direct gap 3.07 eV, as in HSE06. That is also its band gap.", "The transition across r²SCAN+rVV10's least direct gap, at the zone-boundary point k = (1, 0, −0.5), is allowed: its Kane energy 2|p|²/m is 1.57 eV, as a mean over polarisations.", "Some polarisation reaches 1 per μm at 3.08 eV, and at 3.19 eV all of them do, a spread of 0.11 eV. The first polarisation lies at 3° from c and the last nearly perpendicular to the bc plane, 89° apart.", "Up to 10 eV, the mean ε₂, smoothed by 0.1 eV, has peaks of 2.4 at 6.0 eV, 2.5 at 6.6 eV and 2.7 at 7.5 eV.", "Sunlight (AM1.5G) offers 1.5 mA/cm² above the band gap of 3.07 eV, of which a film 500 nm thick on a mirror, with no reflection at its front, absorbs 1.3. With only the radiative loss of a perfect absorber with that gap, a film's efficiency would be 3.3%."]}, "run_times": {"this_property": ["HSE06 single point with band energies (10 atoms, 36 k-points, bands at 4 k-points): 11 s on 16 vCPUs (AMD EPYC).", "r²SCAN+rVV10 single point with independent-particle optics, 2 runs (10 atoms, 81 k-points): 35 s (1 k-point for the optics, 19 empty bands) and 9.5 min (51 empty bands, k·p interpolation between the k-points) on 4 vCPUs (Intel Xeon).", "Together these used 43 vCPU-minutes."]}}